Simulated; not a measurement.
{"formula": "BaThN2", "space_group": "P6_3/mmc", "property": "electric field gradients and quadrupole couplings", "method": {"name": "r²SCAN", "program": "dft", "known_error": "In our tests on 74 crystals, 83 quadrupole couplings of various elements lay typically 10% from the measured ones, and within 25% four times in five, though small ones can be far off."}, "notes": ["The gradients are for atoms at rest. Vzz is the tensor's principal value of largest size. A coupling is the size of eQVzz/h, for the isotope's tabulated quadrupole moment Q (Stone, IAEA, INDC(NDS)-0833, 2021).", "Spin–orbit coupling is left out, which can move the gradients at and beside Th. In our tests it moved some heavy elements' by next to nothing, and Bi's in Bi₂Se₃ by over half.", "We haven't compared a gradient at Th with measurement, so the known error doesn't cover it."], "values": {"sites": {"Ba": {"Vzz_1e21_V_per_m2": -24.9, "asymmetry": 0.0, "isotope": "137Ba", "quadrupole_coupling_size_MHz": 142, "highest_NQR_line_MHz": 71.1}, "Th": {"Vzz_1e21_V_per_m2": 39.7, "asymmetry": 0.0, "isotope": "229Th", "quadrupole_coupling_size_MHz": 2987, "highest_NQR_line_MHz": 896}, "N": {"Vzz_1e21_V_per_m2": 1.28, "asymmetry": 0.0, "Vzz_axis": "along c", "isotope": "14N", "quadrupole_coupling_size_MHz": 0.631, "highest_NQR_line_MHz": 0.473}}}, "structure": {"cell": {"a": 3.754, "c": 12.872}, "sites": [["Ba", "2c", "1/3", "2/3", 0.25], ["Th", "2a", 0, 0, 0], ["N", "4f", "1/3", "2/3", 0.5981]], "relaxed_in": "r²SCAN", "starting_structure": "a calculated one from the Materials Project"}, "ground_state": {"method": "r²SCAN", "program": "dft", "energy_above_hull_meV_per_atom": 0, "magnetic_order": "none"}, "notes_on_the_results": {"notes": ["By Löwdin's projections, N's p orbital along the axis of Vzz holds 1.35 electrons, and the two across it 1.40 each on average. These counts move charge from anions to cations, so they compare only between sites with like neighbours, and to about 0.03 electron. In our tests an imbalance of under 0.2 electron followed the gradient poorly.", "The remaining notes are on the crystal's structure and ground state.", "At its size, the gap in r²SCAN is typically 20 to 40% too narrow, by our tests, and can be under half the real one."]}, "run_times": {"this_property": ["r²SCAN single point with electric field gradients (8 atoms, 300 k-points): 10 s on 4 vCPUs (Intel Xeon).", "r²SCAN single point (8 atoms, 300 k-points): 12 s on 4 vCPUs (Intel Xeon).", "Together these used 88 vCPU-seconds."]}}